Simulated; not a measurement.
{"material": "In₀.₅₆₂₅Ga₀.₄₃₇₅P/Si₀.₀₉₃₇₅Ge₀.₉₀₆₂₅ on Ge(110)", "family": "junctions between semiconductors of different families", "design": {"substrate": "Ge", "face": "110", "first": "In0.5625Ga0.4375P", "second": "Si0.09375Ge0.90625"}, "junction": "In₀.₅₆₂₅Ga₀.₄₃₇₅P/Si₀.₀₉₃₇₅Ge₀.₉₀₆₂₅ on Ge(110)", "substrate": "Ge", "face": "110", "method": "VASP. Each layer is strained to the substrate's lattice and relaxed in r²SCAN+rVV10. Its band edges are HSE06's, plus the shift that spin–orbit coupling gives the valence edge in r²SCAN. A superlattice of the two, relaxed in r²SCAN, lines them up. An alloy's conduction edge is the centre of its lowest unfolded valley. Its valence edge comes from the centre of its cell's three top levels, split again by the standard three-band formula, with its parents' calculated splitting under this strain and the cell's own strength of spin–orbit coupling.", "check_against_measurements": {"summary": "Against 14 measured junctions between families, the barrier for holes missed by 0.38 eV on average and by up to 0.75. Ten have germanium or its tin alloy as one side, six of them from one laboratory, and all ten steps came out too large in size. Only two join a III–V to a II–VI, and both came out about 0.2 eV too small. The other two, with silicon and copper chloride, came out 0.6 eV too small, and silicon-rich layers were left out of these rules after that was seen. Ten were measured on (001), where the offset depends on the interface's make-up, and all were calculated on (110). Barriers for electrons missed by 0.34 on average, their changes were no better than predicting none, and the gaps weren't scored.", "properties": {"barrier for holes": {"bar": "missed, with values 0.38 eV off on average against a bar of 0.34, though its error in a change is 0.17 where predicting no change has 0.49", "least_change_taken_as_resolved": "0.65 eV"}}, "failed": {"barrier for electrons": "an error in a change of 0.34 eV, against a bar of 0.17 and 0.33 for predicting no change"}}, "limits": "The atoms are at rest and the interfaces abrupt. Each layer is taken as coherent and uniform, whether or not it could be grown so. This method's gaps are mostly too small, by up to about 0.3 eV in cubic III–V compounds, 0.5 in cubic II–VI ones and 0.9 in ZnO, so it can close a narrow gap that is really open. Real interfaces between families mix and dope each other, which is left out. Against the centre of the top levels in cells of 256 atoms, in r²SCAN without spin–orbit coupling, an alloy's valence edge was mostly within 0.04 eV, but up to 0.12 too low in alloys of very unlike anions, whose highest, partly localised level lay up to 0.18 above it. The small cell also mixes the valleys, so the conduction edge can lie 0.3 eV above the cell's lowest level, and is then uncertain by about 0.1.", "definition": "A barrier is the step in energy that a carrier meets in passing from the first layer into the second, as the mean of the superlattice's two interfaces. For electrons it is the second layer's conduction edge less the first's, and for holes the first layer's valence edge less the second's.", "barriers_eV": {"HSE06": {"electrons": -0.187, "holes": -0.86}, "HSE06 with spin–orbit coupling": {"electrons": -0.187, "holes": -0.915}}, "alignment_as_calculated": "of type I, with both carriers in the second layer, though its smaller barrier is near enough to zero for the method's error to change the type", "first_layer": {"material": "In0.5625Ga0.4375P", "cell": "one special quasirandom structure of 32 atoms", "unstrained_a_by_Vegards_law_A": 5.688, "mean_strain_in_plane_percent": -0.67, "strain_along_growth_axis_percent": 0.32, "mean_tensile_stress_in_plane_GPa": -1.1, "mean_bond_lengths_A": {"Ga–P": 2.372, "In–P": 2.524}, "band_gap_eV": {"HSE06": 1.872, "HSE06 with spin–orbit coupling": 1.851}, "HSE06_valleys_above_conduction_edge_eV": {"Γ": [0.0], "X": [0.41, 0.41, 0.26], "Δ": [0.44, 0.45, 0.28], "L": [0.42, 0.42, 0.31, 0.31]}, "splitting_of_top_two_valence_bands_from_its_parents_under_this_strain_eV": 0.037, "small_cells_own_highest_level_above_the_valence_edge_eV": 0.001, "structure_before_relaxing": {"cell_A": [[7.99, 0.0, 0.0], [0.0, 11.3, 0.0], [0.0, 0.0, 8.076]], "symbols": ["In", "P", "In", "P", "In", "P", "Ga", "P", "In", "P", "In", "P", "In", "P", "In", "P", "In", "P", "Ga", "P", "Ga", "P", "Ga", "P", "Ga", "P", "In", "P", "Ga", "P", "Ga", "P"], "positions_A": [[0.0, 0.0, 1.01], [0.0, 1.412, 3.029], [1.998, 2.825, 3.029], [1.998, 4.238, 1.01], [0.0, 0.0, 5.048], [0.0, 1.412, 7.067], [1.998, 2.825, 7.067], [1.998, 4.238, 5.048], [0.0, 5.65, 1.01], [0.0, 7.062, 3.029], [1.998, 8.475, 3.029], [1.998, 9.888, 1.01], [0.0, 5.65, 5.048], [0.0, 7.062, 7.067], [1.998, 8.475, 7.067], [1.998, 9.888, 5.048], [3.995, 0.0, 1.01], [3.995, 1.412, 3.029], [5.993, 2.825, 3.029], [5.993, 4.238, 1.01], [3.995, 0.0, 5.048], [3.995, 1.412, 7.067], [5.993, 2.825, 7.067], [5.993, 4.238, 5.048], [3.995, 5.65, 1.01], [3.995, 7.062, 3.029], [5.993, 8.475, 3.029], [5.993, 9.888, 1.01], [3.995, 5.65, 5.048], [3.995, 7.062, 7.067], [5.993, 8.475, 7.067], [5.993, 9.888, 5.048]]}, "structure_after_relaxing": {"cell_A": [[7.99, 0.0, 0.0], [0.0, 11.3, 0.0], [0.0, 0.0, 8.07]], "symbols": ["In", "P", "In", "P", "In", "P", "Ga", "P", "In", "P", "In", "P", "In", "P", "In", "P", "In", "P", "Ga", "P", "Ga", "P", "Ga", "P", "Ga", "P", "In", "P", "Ga", "P", "Ga", "P"], "positions_A": [[-0.047, 0.066, 0.969], [-0.11, 1.528, 3.025], [2.049, 2.859, 3.042], [2.103, 4.23, 0.896], [-0.038, 0.062, 5.08], [0.002, 1.639, 7.058], [2.053, 2.865, 7.04], [2.095, 4.261, 5.152], [-0.037, 5.6, 0.966], [0.006, 7.031, 3.032], [2.064, 8.452, 3.051], [1.999, 9.912, 1.014], [-0.034, 5.606, 5.079], [-0.105, 7.151, 7.046], [2.057, 8.458, 7.042], [2.107, 10.004, 5.046], [4.027, 0.06, 0.977], [4.103, 1.383, 3.129], [5.936, 2.844, 3.047], [5.884, 4.12, 1.009], [4.034, 0.051, 5.084], [3.997, 1.493, 6.967], [5.942, 2.855, 7.042], [5.9, 4.151, 5.045], [4.032, 5.583, 0.974], [4.0, 6.826, 3.027], [5.934, 8.45, 3.047], [5.973, 9.792, 0.9], [4.035, 5.591, 5.077], [4.104, 6.944, 7.06], [5.935, 8.448, 7.044], [5.883, 9.883, 5.156]]}}, "second_layer": {"material": "Si0.09375Ge0.90625", "cell": "one special quasirandom structure of 32 atoms", "unstrained_a_by_Vegards_law_A": 5.63, "mean_strain_in_plane_percent": 0.36, "strain_along_growth_axis_percent": -0.21, "mean_tensile_stress_in_plane_GPa": 0.7, "mean_bond_lengths_A": {"Ge–Ge": 2.449, "Si–Ge": 2.413, "Si–Si": 2.373}, "band_gap_eV": {"HSE06": 0.825, "HSE06 with spin–orbit coupling": 0.749}, "HSE06_valleys_above_conduction_edge_eV": {"L": [0.02, 0.0, 0.06, 0.07], "Δ": [0.18, 0.18, 0.19], "Γ": [0.26], "X": [0.32, 0.34, 0.31]}, "splitting_of_top_two_valence_bands_from_its_parents_under_this_strain_eV": 0.029, "small_cells_own_highest_level_above_the_valence_edge_eV": 0.006, "structure_before_relaxing": {"cell_A": [[7.99, 0.0, 0.0], [0.0, 11.3, 0.0], [0.0, 0.0, 7.945]], "symbols": ["Si", "Si", "Ge", "Ge", "Ge", "Ge", "Si", "Ge", "Ge", "Ge", "Ge", "Ge", "Ge", "Ge", "Ge", "Ge", "Ge", "Ge", "Ge", "Ge", "Ge", "Ge", "Ge", "Ge", "Ge", "Ge", "Ge", "Ge", "Ge", "Ge", "Ge", "Ge"], "positions_A": [[0.0, 0.0, 0.993], [0.0, 1.412, 2.979], [1.998, 2.825, 2.979], [1.998, 4.238, 0.993], [0.0, 0.0, 4.966], [0.0, 1.412, 6.952], [1.998, 2.825, 6.952], [1.998, 4.238, 4.966], [0.0, 5.65, 0.993], [0.0, 7.062, 2.979], [1.998, 8.475, 2.979], [1.998, 9.888, 0.993], [0.0, 5.65, 4.966], [0.0, 7.062, 6.952], [1.998, 8.475, 6.952], [1.998, 9.888, 4.966], [3.995, 0.0, 0.993], [3.995, 1.412, 2.979], [5.993, 2.825, 2.979], [5.993, 4.238, 0.993], [3.995, 0.0, 4.966], [3.995, 1.412, 6.952], [5.993, 2.825, 6.952], [5.993, 4.238, 4.966], [3.995, 5.65, 0.993], [3.995, 7.062, 2.979], [5.993, 8.475, 2.979], [5.993, 9.888, 0.993], [3.995, 5.65, 4.966], [3.995, 7.062, 6.952], [5.993, 8.475, 6.952], [5.993, 9.888, 4.966]]}, "structure_after_relaxing": {"cell_A": [[7.99, 0.0, 0.0], [0.0, 11.3, 0.0], [0.0, 0.0, 7.946]], "symbols": ["Si", "Si", "Ge", "Ge", "Ge", "Ge", "Si", "Ge", "Ge", "Ge", "Ge", "Ge", "Ge", "Ge", "Ge", "Ge", "Ge", "Ge", "Ge", "Ge", "Ge", "Ge", "Ge", "Ge", "Ge", "Ge", "Ge", "Ge", "Ge", "Ge", "Ge", "Ge"], "positions_A": [[0.004, 0.025, 1.015], [0.001, 1.393, 2.954], [1.967, 2.795, 2.975], [1.994, 4.211, 0.97], [0.004, 0.026, 4.944], [0.027, 1.415, 6.98], [1.993, 2.818, 6.956], [1.989, 4.205, 4.988], [0.005, 5.642, 0.989], [0.005, 7.058, 2.98], [1.993, 8.479, 2.976], [1.966, 9.918, 0.998], [0.005, 5.641, 4.97], [-0.0, 7.065, 6.952], [1.988, 8.486, 6.957], [1.992, 9.895, 4.962], [3.99, 0.004, 0.99], [3.995, 1.415, 2.979], [6.024, 2.794, 2.975], [5.997, 4.234, 0.996], [3.99, 0.004, 4.97], [3.968, 1.437, 6.953], [5.997, 2.817, 6.956], [6.002, 4.227, 4.962], [3.991, 5.636, 0.993], [3.991, 7.064, 2.975], [5.997, 8.479, 2.976], [6.023, 9.924, 0.994], [3.991, 5.635, 4.966], [3.995, 7.071, 6.957], [6.002, 8.486, 6.957], [5.997, 9.902, 4.967]]}}, "superlattice_before_relaxing": {"cell_A": [[7.99, 0.0, 0.0], [0.0, 11.3, 0.0], [0.0, 0.0, 32.031]], "symbols": ["In", "P", "In", "P", "In", "P", "Ga", "P", "In", "P", "In", "P", "In", "P", "In", "P", "In", "P", "Ga", "P", "Ga", "P", "Ga", "P", "Ga", "P", "In", "P", "Ga", "P", "Ga", "P", "In", "P", "In", "P", "In", "P", "Ga", "P", "In", "P", "In", "P", "In", "P", "In", "P", "In", "P", "Ga", "P", "Ga", "P", "Ga", "P", "Ga", "P", "In", "P", "Ga", "P", "Ga", "P", "Si", "Si", "Ge", "Ge", "Ge", "Ge", "Si", "Ge", "Ge", "Ge", "Ge", "Ge", "Ge", "Ge", "Ge", "Ge", "Ge", "Ge", "Ge", "Ge", "Ge", "Ge", "Ge", "Ge", "Ge", "Ge", "Ge", "Ge", "Ge", "Ge", "Ge", "Ge", "Si", "Si", "Ge", "Ge", "Ge", "Ge", "Si", "Ge", "Ge", "Ge", "Ge", "Ge", "Ge", "Ge", "Ge", "Ge", "Ge", "Ge", "Ge", "Ge", "Ge", "Ge", "Ge", "Ge", "Ge", "Ge", "Ge", "Ge", "Ge", "Ge", "Ge", "Ge"], "positions_A": [[7.943, 0.066, 0.969], [7.88, 1.528, 3.025], [2.049, 2.859, 3.042], [2.103, 4.23, 0.896], [7.953, 0.062, 5.08], [0.002, 1.639, 7.058], [2.053, 2.865, 7.04], [2.095, 4.261, 5.152], [7.954, 5.6, 0.966], [0.006, 7.031, 3.032], [2.064, 8.452, 3.051], [1.999, 9.912, 1.014], [7.956, 5.606, 5.079], [7.886, 7.151, 7.046], [2.057, 8.458, 7.042], [2.107, 10.004, 5.046], [4.027, 0.06, 0.977], [4.103, 1.383, 3.129], [5.936, 2.844, 3.047], [5.884, 4.12, 1.009], [4.034, 0.051, 5.084], [3.997, 1.493, 6.967], [5.942, 2.855, 7.042], [5.9, 4.151, 5.045], [4.032, 5.583, 0.974], [4.0, 6.826, 3.027], [5.934, 8.45, 3.047], [5.973, 9.792, 0.9], [4.035, 5.591, 5.077], [4.104, 6.944, 7.06], [5.935, 8.448, 7.044], [5.883, 9.883, 5.156], [7.943, 0.066, 9.039], [7.88, 1.528, 11.095], [2.049, 2.859, 11.112], [2.103, 4.23, 8.966], [7.953, 0.062, 13.15], [0.002, 1.639, 15.128], [2.053, 2.865, 15.11], [2.095, 4.261, 13.222], [7.954, 5.6, 9.036], [0.006, 7.031, 11.102], [2.064, 8.452, 11.121], [1.999, 9.912, 9.084], [7.956, 5.606, 13.149], [7.886, 7.151, 15.116], [2.057, 8.458, 15.112], [2.107, 10.004, 13.116], [4.027, 0.06, 9.047], [4.103, 1.383, 11.199], [5.936, 2.844, 11.117], [5.884, 4.12, 9.079], [4.034, 0.051, 13.154], [3.997, 1.493, 15.037], [5.942, 2.855, 15.113], [5.9, 4.151, 13.115], [4.032, 5.583, 9.044], [4.0, 6.826, 11.097], [5.934, 8.45, 11.117], [5.973, 9.792, 8.97], [4.035, 5.591, 13.147], [4.104, 6.944, 15.13], [5.935, 8.448, 15.114], [5.883, 9.883, 13.226], [0.004, 0.025, 17.155], [0.001, 1.393, 19.094], [1.967, 2.795, 19.115], [1.994, 4.211, 17.11], [0.004, 0.026, 21.084], [0.027, 1.415, 23.12], [1.993, 2.818, 23.096], [1.989, 4.205, 21.128], [0.005, 5.642, 17.129], [0.005, 7.058, 19.12], [1.993, 8.479, 19.116], [1.966, 9.918, 17.138], [0.005, 5.641, 21.11], [7.99, 7.065, 23.092], [1.988, 8.486, 23.097], [1.992, 9.895, 21.102], [3.99, 0.004, 17.13], [3.995, 1.415, 19.119], [6.024, 2.794, 19.115], [5.997, 4.234, 17.136], [3.99, 0.004, 21.11], [3.968, 1.437, 23.093], [5.997, 2.817, 23.096], [6.002, 4.227, 21.102], [3.991, 5.636, 17.133], [3.991, 7.064, 19.115], [5.997, 8.479, 19.116], [6.023, 9.924, 17.134], [3.991, 5.635, 21.106], [3.995, 7.071, 23.097], [6.002, 8.486, 23.097], [5.997, 9.902, 21.107], [0.004, 0.025, 25.101], [0.001, 1.393, 27.04], [1.967, 2.795, 27.061], [1.994, 4.211, 25.056], [0.004, 0.026, 29.029], [0.027, 1.415, 31.065], [1.993, 2.818, 31.042], [1.989, 4.205, 29.074], [0.005, 5.642, 25.075], [0.005, 7.058, 27.065], [1.993, 8.479, 27.062], [1.966, 9.918, 25.084], [0.005, 5.641, 29.056], [7.99, 7.065, 31.038], [1.988, 8.486, 31.043], [1.992, 9.895, 29.048], [3.99, 0.004, 25.075], [3.995, 1.415, 27.065], [6.024, 2.794, 27.06], [5.997, 4.234, 25.082], [3.99, 0.004, 29.055], [3.968, 1.437, 31.039], [5.997, 2.817, 31.042], [6.002, 4.227, 29.047], [3.991, 5.636, 25.079], [3.991, 7.064, 27.061], [5.997, 8.479, 27.062], [6.023, 9.924, 25.079], [3.991, 5.635, 29.051], [3.995, 7.071, 31.042], [6.002, 8.486, 31.043], [5.997, 9.902, 29.052]]}, "superlattice_after_relaxing": {"cell_A": [[7.99, 0.0, 0.0], [0.0, 11.3, 0.0], [0.0, 0.0, 32.031]], "symbols": ["In", "P", "In", "P", "In", "P", "Ga", "P", "In", "P", "In", "P", "In", "P", "In", "P", "In", "P", "Ga", "P", "Ga", "P", "Ga", "P", "Ga", "P", "In", "P", "Ga", "P", "Ga", "P", "In", "P", "In", "P", "In", "P", "Ga", "P", "In", "P", "In", "P", "In", "P", "In", "P", "In", "P", "Ga", "P", "Ga", "P", "Ga", "P", "Ga", "P", "In", "P", "Ga", "P", "Ga", "P", "Si", "Si", "Ge", "Ge", "Ge", "Ge", "Si", "Ge", "Ge", "Ge", "Ge", "Ge", "Ge", "Ge", "Ge", "Ge", "Ge", "Ge", "Ge", "Ge", "Ge", "Ge", "Ge", "Ge", "Ge", "Ge", "Ge", "Ge", "Ge", "Ge", "Ge", "Ge", "Si", "Si", "Ge", "Ge", "Ge", "Ge", "Si", "Ge", "Ge", "Ge", "Ge", "Ge", "Ge", "Ge", "Ge", "Ge", "Ge", "Ge", "Ge", "Ge", "Ge", "Ge", "Ge", "Ge", "Ge", "Ge", "Ge", "Ge", "Ge", "Ge", "Ge", "Ge"], "positions_A": [[7.975, -0.033, 0.956], [7.884, 1.378, 3.055], [2.05, 2.701, 3.057], [2.09, 4.125, 0.916], [7.954, -0.08, 5.115], [0.006, 1.488, 7.1], [2.052, 2.722, 7.06], [2.097, 4.113, 5.168], [7.962, 5.55, 0.973], [0.009, 6.898, 3.09], [2.069, 8.306, 3.043], [2.004, 9.742, 0.966], [7.958, 5.458, 5.125], [7.888, 7.008, 7.09], [2.056, 8.32, 7.036], [2.109, 9.869, 5.036], [4.005, -0.025, 0.974], [4.1, 1.226, 3.173], [5.934, 2.69, 3.075], [5.89, 4.067, 1.086], [4.035, -0.085, 5.134], [3.999, 1.35, 7.017], [5.949, 2.707, 7.067], [5.901, 4.001, 5.073], [4.014, 5.528, 1.019], [3.997, 6.682, 3.104], [5.933, 8.304, 3.074], [5.982, 9.72, 0.961], [4.038, 5.444, 5.135], [4.106, 6.81, 7.096], [5.941, 8.31, 7.068], [5.884, 9.744, 5.18], [7.949, -0.075, 9.093], [7.884, 1.398, 11.15], [2.051, 2.727, 11.125], [2.106, 4.094, 8.982], [7.96, -0.081, 13.201], [0.002, 1.444, 15.251], [2.042, 2.752, 15.183], [2.098, 4.101, 13.252], [7.96, 5.466, 9.087], [0.01, 6.883, 11.169], [2.07, 8.304, 11.119], [2.001, 9.766, 9.085], [7.961, 5.457, 13.226], [7.893, 7.044, 15.187], [2.034, 8.439, 15.155], [2.111, 9.88, 13.087], [4.025, -0.081, 9.101], [4.106, 1.255, 11.247], [5.94, 2.713, 11.112], [5.891, 3.986, 9.086], [4.039, -0.083, 13.205], [4.0, 1.354, 15.124], [5.956, 2.749, 15.132], [5.906, 3.994, 13.111], [4.035, 5.443, 9.066], [4.005, 6.678, 11.114], [5.94, 8.305, 11.126], [5.976, 9.655, 8.992], [4.039, 5.445, 13.162], [4.093, 6.928, 15.067], [5.956, 8.42, 15.169], [5.893, 9.751, 13.216], [-0.023, 0.15, 17.136], [-0.011, 1.533, 19.064], [1.957, 2.942, 19.099], [1.999, 4.305, 17.067], [0.004, 0.16, 21.047], [0.025, 1.559, 23.076], [1.991, 2.959, 23.079], [1.986, 4.341, 21.114], [-0.022, 5.713, 17.113], [-0.002, 7.193, 19.074], [1.985, 8.63, 19.108], [1.955, 10.077, 17.152], [0.006, 5.784, 21.07], [7.987, 7.206, 23.051], [1.987, 8.624, 23.099], [1.989, 10.024, 21.104], [4.011, 0.099, 17.12], [3.999, 1.574, 19.071], [6.027, 2.944, 19.104], [5.988, 4.271, 17.055], [3.984, 0.14, 21.055], [3.964, 1.578, 23.04], [5.992, 2.962, 23.079], [5.997, 4.379, 21.084], [4.013, 5.706, 17.087], [3.992, 7.217, 19.039], [6.0, 8.628, 19.094], [6.025, 9.99, 17.063], [3.982, 5.781, 21.046], [3.991, 7.205, 23.058], [5.996, 8.624, 23.081], [5.994, 10.04, 21.089], [0.0, 0.17, 25.051], [-0.001, 1.518, 26.988], [1.961, 2.924, 27.049], [1.99, 4.346, 25.043], [0.007, 0.169, 28.978], [0.038, 1.587, 30.971], [2.014, 2.953, 31.001], [1.989, 4.36, 29.05], [0.001, 5.779, 25.027], [0.001, 7.204, 27.005], [1.989, 8.625, 27.057], [1.964, 10.066, 25.077], [0.006, 5.79, 28.981], [7.983, 7.154, 30.978], [2.016, 8.517, 31.009], [1.999, 10.028, 29.062], [3.99, 0.148, 25.023], [3.992, 1.551, 27.011], [6.026, 2.924, 27.073], [5.994, 4.367, 25.083], [3.987, 0.147, 28.997], [3.956, 1.564, 30.969], [5.977, 2.93, 31.037], [5.998, 4.39, 29.056], [3.989, 5.774, 25.052], [3.99, 7.215, 27.034], [5.997, 8.628, 27.051], [6.022, 10.069, 25.061], [3.986, 5.779, 29.02], [4.004, 7.069, 31.102], [5.974, 8.522, 30.99], [5.99, 10.047, 29.057]]}, "run_times": ["r²SCAN+rVV10 relaxation of a strained layer in VASP, 2 runs (32 atoms): 947 to 2,085 s each on 16 vCPUs (AMD EPYC).", "r²SCAN and HSE06 levels of a strained layer in VASP, 2 runs (32 atoms): 1,341 to 5,006 s each on 16 vCPUs (AMD EPYC).", "r²SCAN levels of a strained layer, without and with spin–orbit coupling, in VASP, 2 runs (32 atoms): 541 to 1,039 s each on 16 vCPUs (AMD EPYC).", "r²SCAN relaxation of the superlattice in VASP (128 atoms): 3,399 s on 60 vCPUs (Intel Xeon)."]}